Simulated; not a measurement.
{"formula": "Rh2NbGa", "space_group": "I4/mmm", "property": "orbital make-up of the electronic states", "method": {"name": "r²SCAN, with Löwdin's projections of the states", "program": "our DFT code", "known_error": "In our tests on 61 crystals, our DFT code and VASP agreed within 0.05 eV on a centre and 1 point on a share nine times in ten, but another choice of orbitals often changes a share by 10 to 60% of itself, and typically moves a centre by 0.1 eV, or by 0.3 for an early metal's d and 0.7 for a metal's p."}, "notes": ["Our DFT code projects the states on free atoms' orbitals, made orthogonal by Löwdin's method, and our own script averages over energy, so counts and shares are approximate.", "A shell's centre is the mean energy of the middle 80% of its filled states, over all its element's atoms, and its marks are the means around their 10% and 90% points. Its count includes its share of the bonds, so a formally empty shell has one too.", "Energies are from the Fermi level, and states are counted down to −12 eV, or −17 for Nb 4d, Ga 4s and Ga 4p. A shell may have gaps between its marks, so its centre is a mean and needn't be a level. Weight in a distant band can pull a mark far out, and the centre too.", "Densities of states are of both spins, and are converged to about 5%, except beside narrow peaks and in dips. Those at the Fermi level are averaged over about 0.1 eV, so beside a steep edge they take in its tail.", "The rest of the states lies in shells that aren't named, such as most elements' outer s, or in no orbital, as between the atoms. Most metals' empty p shells aren't projected on, so their neighbours' counts and shares take in part of that weight."], "structure": {"cell": {"a": 4.003, "c": 7.343}, "sites": [["Rh", "4d", 0, 0.5, 0.25], ["Nb", "2a", 0, 0, 0], ["Ga", "2b", 0, 0, 0.5]], "relaxed_in": "r²SCAN", "starting_structure": "a calculated one from the Alexandria database"}, "values": {"filled_shells": {"Rh 4d": {"electrons_per_atom": 8.2, "centre_eV": -3.32, "lower_mark_eV": -5.2, "upper_mark_eV": -1.5}, "Nb 4d": {"electrons_per_atom": 4.0, "centre_eV": -3.47, "lower_mark_eV": -6.1, "upper_mark_eV": -1.0}, "Ga 4s": {"electrons_per_atom": 1.1, "centre_eV": -7.75, "lower_mark_eV": -9.1, "upper_mark_eV": -2.5}, "Ga 4p": {"electrons_per_atom": 2.3, "centre_eV": -3.94, "lower_mark_eV": -6.0, "upper_mark_eV": -1.1}}, "states_at_the_fermi_level_per_eV_per_atom": 0.35, "mean_states_per_eV_per_atom_in_ranges_from_the_fermi_level": {"−1.5 to 0 eV": 0.42, "−0.3 to 0 eV": 0.23, "0 to 0.3 eV": 0.57, "0 to 1.5 eV": 0.88}, "shares_at_the_fermi_level_percent": {"Rh 4d": 44, "Nb 4d": 43, "Ga 4p": 10, "the rest": 3}, "states_at_the_fermi_level_per_eV_per_atom_of_its_element": {"Rh 4d": 0.3, "Nb 4d": 0.59, "Ga 4s": 0.004, "Ga 4p": 0.14}}, "ground_state": {"method": "r²SCAN", "program": "our DFT code", "energy_above_hull_meV_per_atom": 0, "magnetic_order": "none"}, "notes_on_the_results": {"notes": ["Within 1.5 eV of the Fermi level the density of states, per eV and atom and averaged over about 0.1 eV, is highest (1.70) at +1.05 eV. It stays above half of that from +0.83 to +1.28 eV. Within 1.5 eV of the Fermi level it is lowest (0.21) at −0.20 eV."]}, "run_times": {"this_property": ["Our DFT code, r²SCAN single point with density of states (4 atoms, 10×10×10 k-mesh, 19×19×19 k-mesh for the density of states): 18 s on 4 vCPUs (AMD EPYC)."]}}